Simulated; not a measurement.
{"formula": "C10H8CoN8O2", "space_group": "P-1", "property": "surface energy and band edges", "of": {"face": "(1 0 0)", "termination": "half a plane of O2H2, with half a plane of H at 0.34 Å, CNH2 (out of C2N2H2) at 0.63 Å, half a plane of C at 1.26 Å, H at 1.59 Å, CN (out of C2N2H2) at 1.91 Å, half a plane of H at 2.04 Å, H at 2.20 Å, half a plane of O2H2 at 2.47 Å and N at 3.40 Å beneath it as cut"}, "method": {"name": "r²SCAN+rVV10 on a slab, with HSE06 for the band edges that are marked so", "program": "dft", "known_error": "Magnets with a gap are untested, and on ten faces of other crystals ionisation energies were on average 0.8 eV too low in r²SCAN and 0.4 eV off in HSE06, and up to 1.7 and 1.1 too low."}, "notes": ["The slab was started in the crystal's magnetic order, and no other was tried at the face.", "The band edges are the crystal's own, and leave out the face's states in the gap.", "The moments are sizes, for each element's outermost atoms, however deep those lie. Each is within a sphere whose radius is about 0.4 of its atom's shortest bond, so a change in that bond at the face changes the value by that alone.", "The cut isn't flat, but goes round some atoms.", "The cut breaks 2.3 Co–O (2.09 Å) bonds per nm², for the two new faces together.", "The slab's atoms weren't shaken in DFT, so any distortion that orders the orbitals at the face may have been missed. In our tests with a U on six faces whose ions have a choice of orbitals, shaking lowered two surface energies, by 12 and 23%.", "The slab is bare and stoichiometric. A learned potential (PET-OMat) chose its cut and starting positions, from which r²SCAN+rVV10 relaxed it, with its middle held. A reconstruction may have been missed.", "The remaining notes are on the crystal's structure and ground state.", "Without a U, the gap in r²SCAN+rVV10 of a compound with moments on an open d shell can be several times too narrow.", "r²SCAN+rVV10 can choose the wrong magnetic order, or give one to a crystal that really has none."], "caution": "Some of these results are doubtful; see the notes after them.", "values": {"surface_energy_J_per_m2": 0.28, "ionisation_energy_eV": 5.24, "electron_affinity_eV": 3.85, "ionisation_energy_hse06_eV": 6.44, "electron_affinity_hse06_eV": 3.5, "gap_at_face_eV": 1.2, "filled_surface_states_above_valence_top_eV": 0.18, "tensile_surface_stress_averaged_over_directions_N_per_m": -0.1, "outer_atoms_move_out_from_slab_middle_A": {"H": -0.21, "O": -0.21}, "moment_within_spheres_of_topmost_atoms_μB": {"Co": 2.49}, "their_moment_within_spheres_in_the_crystal_μB": {"Co": 2.52}}, "structure": {"cell": {"a": 7.191, "b": 8.929, "c": 10.458, "alpha": 71.32, "beta": 72.94, "gamma": 69.03}, "sites": [["Co", "1a", 0, 0, 0], ["Co", "1g", 0, 0.5, 0.5], ["C", "2i", 0.0165, 0.3342, 0.8168], ["C", "2i", 0.0623, 0.9484, 0.7109], ["C", "2i", 0.1022, 0.7836, 0.5703], ["C", "2i", 0.1094, 0.3, 0.0162], ["C", "2i", 0.3898, 0.1629, 0.3595], ["C", "2i", 0.4058, 0.67, 0.8654], ["C", "2i", 0.482, 0.9295, 0.2476], ["C", "2i", 0.486, 0.0929, 0.2491], ["C", "2i", 0.4977, 0.4002, 0.2452], ["C", "2i", 0.4964, 0.4385, 0.7492], ["O", "2i", 0.3101, 0.371, 0.4676], ["O", "2i", 0.3132, 0.8861, 0.9691], ["N", "2i", 0.0003, 1.0079, 0.8054], ["N", "2i", 0.0122, 0.6006, 0.2942], ["N", "2i", 0.045, 0.2452, 0.9394], ["N", "2i", 0.076, 0.688, 0.5285], ["N", "2i", 0.1464, 0.8947, 0.6008], ["N", "2i", 0.166, 0.3392, 0.0908], ["N", "2i", 0.3961, 0.3123, 0.3587], ["N", "2i", 0.4089, 0.8213, 0.8635], ["H", "2i", 0.3056, 0.1009, 0.4525], ["H", "2i", 0.3204, 0.6084, 0.958], ["H", "2i", 0.3492, 0.6404, 0.2774], ["H", "2i", 0.368, 0.1596, 0.7476], ["H", "2i", 0.3735, 0.8862, 0.3366], ["H", "2i", 0.4202, 0.379, 0.8486], ["H", "2i", 0.417, 0.4555, 0.6684], ["H", "2i", 0.441, 0.9362, 0.1528]], "relaxed_in": "r²SCAN+rVV10", "starting_structure": "a measured one from the Crystallography Open Database", "slab": {"atoms": 232, "thickness_A": 26.3, "surface_cell": {"a": 8.93, "b": 10.46, "gamma": 71.3}}}, "ground_state": {"method": "r²SCAN+rVV10", "program": "dft", "energy_above_hull_meV_per_atom": 370, "magnetic_order": "antiferromagnetic"}, "notes_on_the_results": {"notes": ["The final run leaves forces of up to 0.41 eV/Å, so the slab isn't fully relaxed.", "The surface stress isn't converged with thickness: a thinner slab gives 0.1 N/m.", "Another cut of this face gives 0.24 J/m², as the mean of its two sides.", "The remaining notes are on the crystal's structure and ground state.", "Its volume ends 6% smaller than in the measured structure from which it began."]}, "run_times": {"this_property": ["The learned potential PET-OMat, first guess at the structure, which DFT may not use (116 atoms): 40 s on 4 vCPUs (Intel Xeon).", "The learned potential PET-OMat, screening and relaxations of candidate slabs, 2 runs: 14 s (at most 96 atoms) and 13 min (at most 200 atoms, 1 face) on 16 vCPUs (AMD EPYC).", "r²SCAN+rVV10 single point, 9 runs (spin-polarised): from 32 s (116 atoms, 12 k-points) to 8.5 min (232 atoms, 12 k-points, cell with vacuum) on 16 vCPUs (AMD EPYC), summing to 23 min.", "r²SCAN+rVV10 relaxation in a fixed cell, 4 runs (spin-polarised, cell with vacuum): from 4.2 min (232 atoms, 4 k-points, 6 steps) to 12 min (232 atoms, 9 k-points, 9 steps) on 16 vCPUs, summing to 28 min.", "r²SCAN+rVV10 single point with band energies, 3 runs (spin-polarised): from 42 s (116 atoms, 8 k-points, bands at 1 k-point) to 9.5 min (232 atoms, 12 k-points, bands at 17 k-points, cell with vacuum) on 16 vCPUs, summing to 18 min.", "HSE06 single point with band energies (116 atoms, 4 k-points, bands at 5 k-points, spin-polarised): 2.3 min on 32 vCPUs (Intel Xeon).", "HSE06 single point, 2 runs (116 atoms, 4 k-points, spin-polarised, cell with vacuum): 4.5 to 4.8 min each on 16 vCPUs (AMD EPYC).", "Together these used 26 vCPU-hours.", "These runs were for 2 cuts of its faces together."]}}